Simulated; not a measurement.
{"formula": "Tl2CeU2S6", "space_group": "C2/m", "property": "relaxed structure and formation energy", "method": {"name": "r²SCAN+rVV10", "program": "dft", "known_error": "On compounds of Pa to Cm in our tests, with or without rVV10, it missed over 50 measured formation enthalpies by 0.07 to 0.08 eV per atom and 147 volumes by 2.2% on average. Its competing phases and elements may have used any of our builds. Put on one zero, their energies agreed within 0.13 meV per atom in nine of ten, but about one magnetic run in fifty ended in another state."}, "notes": ["A learned potential took the relaxation's first steps, and DFT finished it. No distortion of lower symmetry was looked for, except any that an order of spins or orbitals brings, so the crystal may be unstable against one.", "The values with spin–orbit coupling rest on a further run, with no atom moved and the spins started along c. All the others leave it out. With Pa to Cm we haven't tested the coupling's effect on the formation energy against measurement, and it can differ much between functionals and between programs.", "The hull is built from a list of measured and predicted phases of these elements, in the same method. Most of those were relaxed by a learned potential and then loosely by DFT, which in a few left the potential's cell as it was.", "In our tests the cohesive energies of Th to Cm missed by up to 1 eV per atom.", "Without spin–orbit coupling, which lowers free atoms of Tl, Pb, Bi and Po, the cohesive energy is too high.", "A label such as S1 counts that element's sites, in the structure's order.", "The formation energy is relative to hcp Tl, fcc Ce, α-U and orthorhombic S₈.", "Our list of phases has no other structure of this formula, so none was compared.", "r²SCAN leaves the 4f electron of trivalent Ce at the Fermi level, which can make an insulator a metal. A partly filled 4f shell has several states in r²SCAN, and a calculation can end in one that is up to 0.1 eV per atom above the lowest.", "A partly filled 5f shell has several states in r²SCAN, and a calculation can end in one that is up to 0.1 eV per atom above the lowest, with another gap and another ranking of the magnetic orders.", "The moments on uranium are the spins alone, without the orbital moment, which opposes the spin and is usually as large or larger. The real moments on uranium, and their order, may be quite different, or they may vanish.", "Uranium has no stable isotope, so this crystal is radioactive.", "r²SCAN+rVV10 can give a metal moments that are too large, or that the real one lacks, and can choose the wrong order.", "The moment on Ce is the spin alone, without the orbital moment, which opposes the spin and is usually larger."], "caution": "Some of these results are doubtful; see the notes after them.", "values": {"formation_energy_eV_per_atom": -1.555, "energy_above_hull_meV_per_atom": 80, "cohesive_energy_eV_per_atom": 5.15, "band_gap_eV": 0.0, "states_at_fermi_level_per_eV_per_atom": 0.29, "unenhanced_sommerfeld_coefficient_mJ_per_K2_per_mol_of_atoms": 0.67, "density_g_per_cm3": 6.25, "volume_Å3_per_atom": 29.39, "magnetic_order": "ferromagnetic", "kind_of_order_is_decided_in_this_method": false, "net_moment_μB_per_formula_unit": 6.0, "formation_energy_with_spin_orbit_eV_per_atom": -1.52, "band_gap_with_spin_orbit_eV": 0.0, "states_at_fermi_level_with_spin_orbit_per_eV_per_atom": 0.36, "dimensions_of_bonding": 3, "is_polar": false, "nearest_neighbours_Å": {"U–S": 2.75, "Ce–S": 2.83, "Tl–S": 3.21}, "neighbours": {"Tl": "6 S (2 at 3.21, 2 at 3.24 and 2 at 3.27 Å) [TlS₆ octahedron, angles 77 to 102°]", "Ce": "6 S (2 at 2.83 and 4 at 2.86 Å) [CeS₆ octahedron, angles 83 to 97°]", "U": "6 S (2 at 2.75 and 4 at 2.77 Å) [US₆ octahedron, angles 84 to 95°]", "S1": "2 U at 2.77 Å, 1 Ce at 2.83 Å and 2 Tl at 3.27 Å", "S2": "2 U at 2.75 and 2.77 Å, 1 Ce at 2.86 Å and 2 Tl at 3.21 and 3.24 Å"}, "lowest_mixture_of_other_formulas": [{"formula": "CeU2S5", "space_group": "Pna2_1", "share_of_atoms": 0.519, "formation_energy_eV_per_atom": -2.068, "structure_is_from": "the Materials Project"}, {"formula": "Tl4US4", "space_group": "C2/m", "share_of_atoms": 0.351, "formation_energy_eV_per_atom": -0.938, "structure_is_from": "Alexandria"}, {"formula": "Ce2US5", "space_group": "Pnma", "share_of_atoms": 0.104, "formation_energy_eV_per_atom": -2.235, "structure_is_from": "the Materials Project"}, {"formula": "Tl", "share_of_atoms": 0.026}], "energy_above_that_mixture_meV_per_atom": 80}, "structure": {"cell": {"a": 7.061, "b": 12.429, "c": 7.724, "beta": 107.51}, "sites": [["Tl", "4g", 0, 0.1652, 0], ["Ce", "2c", 0, 0, 0.5], ["U", "4h", 0, 0.3344, 0.5], ["S", "4i", 0.2764, 0, 0.2996], ["S", "8j", 0.2361, 0.1726, 0.6993]], "relaxed_in": "r²SCAN+rVV10", "before_relaxation": {"source": "a calculated one from the Alexandria database", "space_group": "C2/m", "cell": {"a": 7.016, "b": 12.204, "c": 7.914, "beta": 106.89}, "sites": [["Tl", "4g", 0, 0.1658, 0], ["Ce", "2c", 0, 0, 0.5], ["U", "4h", 0, 0.3343, 0.5], ["S", "4i", 0.279, 0, 0.3055], ["S", "8j", 0.2339, 0.1734, 0.6939]]}}, "notes_on_the_results": {"notes": ["The states at the Fermi level are averaged over about 0.1 eV. Its bands overlap so little that this average may be what gives it most of them, so they and the Sommerfeld coefficient are only rough.", "Through its 6 S, Tl shares edges with 3 Tl, 2 Ce and 4 U, and corners with 2 Ce and 4 U. Through its 6 S, Ce shares edges with 4 Tl and 6 U, and corners with 4 Tl. Through its 6 S, U shares edges with 4 Tl, 3 Ce and 3 U, and corners with 4 Tl.", "The magnetic order is undecided, since the lowest states are too close to rank with confidence.", "It has no gap, as the valence and conduction bands overlap, by at least 0.07 eV. r²SCAN puts the filled 5f levels of uranium too high and the empty ones too low, which can close a gap, and then makes its magnetic order unreliable.", "With spin–orbit coupling it has no gap, as the valence and conduction bands, of both spins together, overlap by at least 0.07 eV. Without it there is none, as they overlap by at least 0.07 eV. The two overlaps come from different k-points, so a change in them needn't all be the coupling's."]}, "run_times": {"relaxation_and_ground_state": ["The learned potential PET-OMat, first guess at the structure, which DFT may not use (11 atoms): 8 s on 4 vCPUs (AMD EPYC).", "r²SCAN+rVV10 single point (11 atoms, 30 k-points, spin-polarised): 4.1 min on 4 vCPUs (Intel Xeon).", "r²SCAN+rVV10 single point, 13 runs (spin-polarised, light settings): from 68 s (11 atoms, 128 k-points) to 12 min (22 atoms, 72 k-points) on 16 vCPUs, summing to 47 min.", "r²SCAN+rVV10 single point (22 atoms, 80 k-points, spin-polarised): 76 min on 32 vCPUs (Intel Xeon).", "r²SCAN+rVV10 relaxation, with its SCF unconverged, 7 runs (spin-polarised): from 3.9 min (11 atoms, 288 k-points) to 15 min (22 atoms, 144 k-points) on 16 vCPUs, summing to 57 min.", "r²SCAN+rVV10 relaxation (11 atoms, 135 k-points, spin-polarised, 11 steps): 26 min on 16 vCPUs (AMD EPYC).", "r²SCAN+rVV10 relaxation, 8 runs (spin-polarised): from 17 min (11 atoms, 288 k-points, 2 steps) to 66 min (22 atoms, 144 k-points, 5 steps) on 32 vCPUs (Intel Xeon), summing to 4.6 h.", "r²SCAN+rVV10 single point, 7 runs (light settings): from 11 s (11 atoms, 108 k-points) to 2.1 min (22 atoms, 64 k-points, spin-polarised) on 16 vCPUs, summing to 9.4 min.", "r²SCAN+rVV10 single point with band energies, 3 runs (11 atoms, 288 k-points, spin-polarised): from 6.0 min (bands at 21 k-points) to 9.3 min (bands at 230 k-points) on 16 vCPUs, summing to 23 min.", "r²SCAN+rVV10 single point with density of states (11 atoms, 4×4×4 k-mesh, 8×8×8 k-mesh for the density of states, spin-polarised): 2.4 min on 16 vCPUs (AMD EPYC).", "r²SCAN+rVV10+SOC single point with density of states (11 atoms, 4×4×4 k-mesh, 8×8×8 k-mesh for the density of states): 19 min on 16 vCPUs (Intel Xeon).", "r²SCAN+rVV10+SOC single point with band energies (11 atoms, 4×4×4 k-mesh, bands at 16 k-points): 14 min on 16 vCPUs (Intel Xeon).", "Together these used 242 vCPU-hours."]}}